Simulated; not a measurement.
{"formula": "Ba3ZnGa2", "space_group": "Cmmm", "property": "orbital make-up of the electronic states", "method": {"name": "r²SCAN, with Löwdin's projections of the states", "program": "our DFT code", "known_error": "In our tests on 61 crystals, our DFT code and VASP agreed within 0.05 eV on a centre and 1 point on a share nine times in ten, but another choice of orbitals often changes a share by 10 to 60% of itself, and typically moves a centre by 0.1 eV, or by 0.3 for an early metal's d and 0.7 for a metal's p."}, "notes": ["Our DFT code projects the states on free atoms' orbitals, made orthogonal by Löwdin's method, and our own script averages over energy, so counts and shares are approximate.", "A shell's centre is the mean energy of the middle 80% of its filled states, over all its element's atoms, and its marks are the means around their 10% and 90% points. Its count includes its share of the bonds, so a formally empty shell has one too.", "In our tests against measurement (in arXiv:1505.05245 and arXiv:2007.11150), r²SCAN put the d states of Zn and Cd 1.6 to 3.2 eV too high.", "Energies are from the Fermi level, and states are counted down to −17 eV. A shell may have gaps between its marks, so its centre is a mean and needn't be a level. Weight in a distant band can pull a mark far out, and the centre too.", "Densities of states are of both spins, and are converged to about 5%, except beside narrow peaks and in dips. Those at the Fermi level are averaged over about 0.1 eV, so beside a steep edge they take in its tail.", "The rest of the states lies in shells that aren't named, such as most elements' outer s, or in no orbital, as between the atoms. Most metals' empty p shells aren't projected on, so their neighbours' counts and shares take in part of that weight.", "The empty d shell of Ba is projected on for the shares, and not for the counts.", "The d shell of Ba is wide enough to take in part of the neighbours' states, so its weight at the Fermi level can be too high.", "These states are calculated without spin–orbit coupling, which would split Ba 5p."], "values": {"filled_shells": {"Ba 5p": {"electrons_per_atom": 6.0, "centre_eV": -13.98, "lower_mark_eV": -14.3, "upper_mark_eV": -13.7}, "Zn 3d": {"electrons_per_atom": 10.0, "centre_eV": -7.35, "lower_mark_eV": -7.4, "upper_mark_eV": -7.3}, "Ga 4s": {"electrons_per_atom": 1.7, "centre_eV": -5.58, "lower_mark_eV": -6.2, "upper_mark_eV": -4.3}, "Ga 4p": {"electrons_per_atom": 2.7, "centre_eV": -0.96, "lower_mark_eV": -4.7, "upper_mark_eV": -0.2}}, "states_at_the_fermi_level_per_eV_per_atom": 0.76, "mean_states_per_eV_per_atom_in_ranges_from_the_fermi_level": {"−1.5 to 0 eV": 0.8, "−0.3 to 0 eV": 0.64, "0 to 0.3 eV": 0.81, "0 to 1.5 eV": 0.66}, "shares_at_the_fermi_level_percent": {"Ga 4p": 43, "Ba 5d": 41, "Ga 4s": 2, "the rest": 14}, "states_at_the_fermi_level_per_eV_per_atom_of_its_element": {"Ba 5d": 0.62, "Zn 3d": 0.004, "Ga 4s": 0.041, "Ga 4p": 0.97}}, "structure": {"cell": {"a": 5.756, "b": 17.287, "c": 4.085}, "sites": [["Ba", "2a", 0, 0, 0], ["Ba", "4i", 0, 0.3333, 0], ["Zn", "2c", 0.5, 0, 0.5], ["Ga", "4j", 0, 0.1684, 0.5]], "relaxed_in": "r²SCAN", "starting_structure": "a guess, made by putting other elements into a known structure and scaling its cell"}, "ground_state": {"method": "r²SCAN", "program": "our DFT code", "energy_above_hull_meV_per_atom": 103, "magnetic_order": "none"}, "notes_on_the_results": {"notes": ["Within 1.5 eV of the Fermi level the density of states, per eV and atom and averaged over about 0.1 eV, is highest (1.11) at −1.00 eV. It stays above half of that from −1.38 to +0.93 eV. Within 1.5 eV of the Fermi level it is lowest (0.43) at +1.10 eV."]}, "run_times": {"this_property": ["Our DFT code, r²SCAN single point with density of states, 2 runs (6 atoms, 441 k-points, 2,304-point k-mesh for the density of states): 22 to 28 s each on 16 vCPUs (AMD EPYC).", "Of these, the runs added for the analysis of the shells (methods run: r²SCAN) used 7.5 vCPU-minutes.", "Of these, the runs added for the analysis of the Fermi level (methods run: r²SCAN) used 5.9 vCPU-minutes.", "A calculation may also rest on runs that weren't added for it."]}}